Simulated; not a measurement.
{"material": "amorphous SiO₂/largely crystalline HfO₂ with an oxide layer of 75% P and 25% Ba", "family": "dipole layers between amorphous silica and largely crystalline hafnia", "design": {"dopant": "P", "codopant": "Ba", "share": 25}, "added_cations_1e14_per_cm2": {"Ba": 1.81, "P": 5.44}, "method": "Learned potentials made this structure. NEP89 quenched the two films, and PET-MAD relaxed them, and then, with every mass set to 25 u, melted the middle of the stack at 5000 K, held it at 3200 K for 4.5 ps, cooled it to 1400 K in 9 ps and then to 100 K, and relaxed it. r²SCAN at 500 eV (PAW, Γ point, dipole correction) then relaxed it for up to 12 steps, towards 0.12 eV/Å. Atoms tagged 0 stayed where the potentials put them, and those tagged 2 moved as one body. The undoped stacks' and crystalline oxides' values were calculated beforehand in the DFT code, with the same PAW files. A threshold shift is the vacuum step of a blank, which is the same stack with a layer of HfO₂, less this stack's. In trials with P alone, no chain of bonds joined the silica to the hafnia in 3 of 16 cells. The shift of such a cell is that of two separate faces with the oxide between them, and not of a bonded gate stack.", "check_against_measurements": "This method missed its check: for six elements, differences between mean shifts were 0.32 V off, where 0.25 was allowed and predicting no change gives 0.44. That supports a large change's direction, and not its size. The other quantities are unchecked. No measured shift was compared for Ba. No measured shift was compared for P.", "limits": "There is no silicon channel, gate metal or fixed charge, and the layer was put at the interface by hand. The potentials have no explicit long-range electrostatics. PET-MAD's energies favour large dipoles more than r²SCAN's do, so it probably exaggerates differences between layers. The slab's free faces can set its gap. The melt's height is fixed by an assumed volume for each oxide, which the added thickness mostly repeats.", "note": "This is one small glass. Its step scatters from glass to glass by 0.6 to 1.2 V, depending on the layer, so only the mean of many is a prediction. A state's shares are as the DFT code divides it among the atoms, and another division would give other shares.", "zero_of_the_shifts": "The blank only adds HfO₂ to HfO₂, which should shift nothing, yet its vacuum step lies 0.26 ± 0.05 V from that of the stack with no layer, for an unknown cause. So the zero of these shifts is unsure by about that much, and those from the blank were mostly more negative than the measured ones.", "threshold_shift_of_all_cells_V": {"mean": -0.817, "standard_error": 0.097, "cells": 127, "mean_from_the_stack_with_no_layer": -0.553}, "r2SCAN": {"vacuum_step_hafnia_less_silica_eV": -0.521, "slab_gap_eV": 4.132, "highest_filled_state_shares": {"O": 0.94, "Si": 0.0, "Hf": 0.06, "P": 0.0, "Ba": 0.0}, "lowest_empty_state_shares": {"O": 0.4, "Si": 0.0, "Hf": 0.6, "P": 0.0, "Ba": 0.0}, "threshold_shift_V": -1.402, "largest_force_left_eV_per_angstrom": 0.083, "dopants": {"Ba": {"effective_coordination_number": 5.46, "oxygen_bond_angstrom": 2.686, "share_of_its_oxygens_on_Si": 0.15, "share_of_its_oxygens_on_Hf": 0.38}, "P": {"effective_coordination_number": 3.88, "oxygen_bond_angstrom": 1.538, "share_of_its_oxygens_on_Si": 0.09, "share_of_its_oxygens_on_Hf": 0.61}}, "Si_O_Si_bridges": 47, "oxygens_on_one_Si": 2, "O_O_bonds": 0}, "structure_from_the_learned_potentials": {"cell_angstrom": [10.5, 10.5, 30.0], "elements": "O O O O O Si O Si O O O O Si O Si O Si O Si O O O O Si O Si Si Si O Si O O O Si O Si Si O Si Si O O Si O O Si O Si O O O O O O O Si Si O O O O Si O O O O O O Si O O Si O O O O Hf O Hf Hf Hf Hf O O O O O O O Hf O O O O O O Hf O Hf Hf O O O O O O Hf O O O O Hf O Hf O O O Hf O Hf O O O O Hf O O O O O Hf Hf Hf O O Hf Hf O O Hf O Hf Hf Hf O P O P O O O P O O O O O O P O P P O O Ba O O O Ba", "tags": "1110100010101001100111111110100100011111110100100011001110100000010000101121112222212122212111212212111121221121212122222211221222121111121121121111111111111111111111111", "positions_angstrom": [[3.932, 2.024, 9.962], [2.654, 7.742, 9.837], [5.964, 5.706, 11.458], [7.817, 4.798, 7.895], [0.112, 4.104, 11.988], [1.522, 1.25, 6.144], [5.402, 3.393, 7.638], [4.64, 0.647, 6.275], [7.222, 2.111, 18.41], [2.52, 8.545, 5.324], [4.195, 4.746, 9.664], [1.077, 5.396, 6.625], [4.366, 0.601, 9.311], [9.558, 6.74, 7.856], [8.636, 4.002, 6.739], [9.521, 0.946, 9.257], [3.104, 7.667, 11.407], [3.071, 0.876, 6.03], [10.462, 2.067, 8.498], [4.316, 8.648, 11.792], [1.885, 8.209, 12.32], [7.723, 6.746, 9.822], [4.009, 0.894, 12.328], [9.89, 5.363, 11.273], [10.265, 1.478, 11.692], [0.401, 8.233, 11.724], [4.935, 10.13, 11.874], [1.106, 8.886, 6.042], [8.503, 5.595, 12.102], [4.436, 5.568, 5.643], [0.708, 10.421, 5.581], [0.716, 2.877, 9.683], [4.964, 9.688, 5.642], [10.241, 6.297, 6.437], [1.336, 2.779, 5.539], [8.331, 9.074, 12.657], [4.523, 5.041, 11.217], [8.391, 10.167, 11.437], [3.683, 2.284, 11.56], [9.715, 0.26, 10.728], [3.442, 6.123, 11.747], [9.523, 4.889, 9.783], [2.011, 4.146, 6.171], [0.238, 9.477, 10.664], [1.316, 8.785, 7.668], [4.153, 4.334, 8.123], [2.151, 2.59, 11.866], [5.995, 3.208, 6.114], [0.04, 7.7, 5.659], [4.352, 5.691, 7.264], [0.193, 6.742, 11.101], [9.787, 8.404, 12.862], [7.597, 3.036, 6.008], [9.241, 5.176, 5.769], [3.009, 10.215, 9.232], [0.698, 2.743, 11.279], [7.329, 6.515, 11.397], [9.753, 3.099, 7.48], [7.295, 7.907, 12.193], [5.626, 4.54, 5.249], [3.855, 8.33, 7.563], [4.02, 8.399, 5.933], [4.667, 7.1, 5.197], [5.421, 1.825, 5.51], [1.115, 1.322, 7.689], [5.435, 10.454, 10.36], [2.792, 3.655, 7.524], [5.012, 0.698, 7.86], [2.661, 8.774, 8.585], [3.067, 4.83, 5.129], [4.507, 3.613, 11.984], [8.626, 5.834, 8.825], [6.216, 0.23, 15.493], [2.578, 2.788, 14.763], [2.222, 2.039, 24.87], [3.648, 0.58, 19.142], [2.531, 6.743, 19.672], [5.606, 5.585, 21.301], [7.472, 8.436, 24.443], [2.22, 5.85, 23.348], [0.471, 8.437, 24.445], [0.472, 3.186, 24.445], [7.472, 6.963, 23.055], [9.414, 8.322, 20.959], [0.471, 9.688, 22.86], [0.41, 2.886, 19.07], [0.472, 1.715, 23.055], [5.723, 7.291, 24.869], [0.472, 4.438, 22.862], [4.363, 5.106, 17.248], [9.219, 9.73, 24.816], [3.643, 8.95, 16.385], [7.986, 10.216, 19.141], [0.87, 7.815, 19.342], [9.22, 2.039, 24.869], [8.719, 3.29, 20.619], [3.972, 8.436, 24.446], [7.47, 1.714, 23.055], [1.862, 1.383, 19.434], [5.721, 5.85, 23.347], [6.899, 4.613, 18.565], [1.991, 0.319, 21.156], [5.961, 3.127, 20.703], [2.789, 6.712, 17.463], [2.221, 7.29, 24.871], [2.436, 2.964, 20.606], [5.72, 0.601, 23.344], [9.221, 7.289, 24.87], [2.598, 8.29, 21.05], [3.923, 5.151, 19.209], [3.969, 4.436, 22.864], [0.715, 9.143, 20.881], [7.471, 9.687, 22.859], [9.566, 6.831, 19.19], [3.969, 9.686, 22.862], [10.286, 2.595, 16.504], [2.219, 9.731, 24.819], [2.221, 0.601, 23.346], [0.472, 6.964, 23.056], [9.221, 0.601, 23.344], [5.721, 2.04, 24.87], [5.721, 4.482, 24.821], [8.886, 0.511, 21.319], [9.471, 5.602, 21.04], [7.471, 3.186, 24.445], [3.972, 1.714, 23.056], [9.463, 5.572, 17.648], [3.971, 6.963, 23.059], [7.469, 4.437, 22.862], [2.218, 4.481, 24.822], [7.377, 4.962, 20.556], [9.222, 5.85, 23.346], [7.496, 8.984, 20.863], [7.647, 6.936, 19.854], [5.93, 0.4, 21.146], [0.393, 4.282, 17.491], [4.204, 4.048, 20.863], [9.221, 4.479, 24.818], [5.147, 6.975, 17.072], [4.163, 9.648, 20.608], [5.722, 9.732, 24.818], [0.46, 4.123, 20.727], [7.492, 1.712, 20.416], [3.971, 3.186, 24.446], [7.26, 1.656, 13.645], [2.436, 4.073, 15.498], [3.621, 5.049, 15.312], [0.219, 1.117, 16.433], [2.562, 3.838, 17.115], [3.884, 8.302, 18.855], [9.432, 0.415, 17.177], [9.329, 9.971, 18.404], [2.236, 5.5, 21.284], [6.008, 10.054, 13.052], [5.369, 3.324, 17.175], [5.633, 8.396, 20.817], [0.931, 5.358, 19.195], [1.443, 0.924, 17.342], [3.887, 7.857, 17.343], [0.064, 10.378, 19.298], [6.869, 0.31, 14.169], [6.895, 3.38, 17.602], [9.329, 8.535, 17.963], [7.722, 3.576, 16.377], [3.952, 0.996, 16.294], [1.035, 4.738, 15.474], [0.281, 0.648, 15.041], [8.088, 9.789, 14.094], [9.109, 3.204, 14.27]]}, "structure_after_r2SCAN": {"cell_angstrom": [10.5, 10.5, 30.0], "elements": "O O O O O Si O Si O O O O Si O Si O Si O Si O O O O Si O Si Si Si O Si O O O Si O Si Si O Si Si O O Si O O Si O Si O O O O O O O Si Si O O O O Si O O O O O O Si O O Si O O O O Hf O Hf Hf Hf Hf O O O O O O O Hf O O O O O O Hf O Hf Hf O O O O O O Hf O O O O Hf O Hf O O O Hf O Hf O O O O Hf O O O O O Hf Hf Hf O O Hf Hf O O Hf O Hf Hf Hf O P O P O O O P O O O O O O P O P P O O Ba O O O Ba", "tags": "1110100010101001100111111110100100011111110100100011001110100000010000101121112222212122212111212212111121221121212122222211221222121111121121121111111111111111111111111", "positions_angstrom": [[3.898, 2.045, 9.938], [2.636, 7.751, 9.838], [5.932, 5.737, 11.45], [7.817, 4.798, 7.895], [0.036, 4.077, 12.008], [1.522, 1.25, 6.144], [5.402, 3.393, 7.638], [4.64, 0.647, 6.275], [7.012, 2.56, 18.479], [2.52, 8.545, 5.324], [4.182, 4.761, 9.658], [1.077, 5.396, 6.625], [4.343, 0.619, 9.303], [9.558, 6.74, 7.856], [8.636, 4.002, 6.739], [9.51, 0.94, 9.233], [3.066, 7.683, 11.417], [3.071, 0.876, 6.03], [10.462, 2.067, 8.498], [4.274, 8.672, 11.785], [1.844, 8.223, 12.324], [7.713, 6.746, 9.816], [3.955, 0.914, 12.295], [9.852, 5.353, 11.293], [10.272, 1.429, 11.674], [0.35, 8.243, 11.751], [4.892, 10.154, 11.858], [1.106, 8.886, 6.042], [8.453, 5.594, 12.097], [4.436, 5.568, 5.643], [0.708, 10.421, 5.581], [0.689, 2.876, 9.698], [4.964, 9.688, 5.642], [10.241, 6.297, 6.437], [1.336, 2.779, 5.539], [8.275, 9.128, 12.673], [4.495, 5.062, 11.216], [8.351, 10.18, 11.416], [3.643, 2.309, 11.537], [9.688, 0.245, 10.707], [3.407, 6.136, 11.743], [9.52, 4.901, 9.788], [2.011, 4.146, 6.171], [0.188, 9.442, 10.64], [1.316, 8.785, 7.668], [4.153, 4.334, 8.123], [2.123, 2.634, 11.871], [5.995, 3.208, 6.114], [0.04, 7.7, 5.659], [4.352, 5.691, 7.264], [0.15, 6.735, 11.161], [9.743, 8.471, 12.886], [7.597, 3.036, 6.008], [9.241, 5.176, 5.769], [2.993, 10.226, 9.21], [0.654, 2.731, 11.302], [7.302, 6.542, 11.393], [9.753, 3.099, 7.48], [7.274, 7.927, 12.197], [5.626, 4.54, 5.249], [3.855, 8.33, 7.563], [4.02, 8.399, 5.933], [4.667, 7.1, 5.197], [5.421, 1.825, 5.51], [1.115, 1.322, 7.689], [5.403, 10.467, 10.346], [2.792, 3.655, 7.524], [5.012, 0.698, 7.86], [2.661, 8.774, 8.585], [3.067, 4.83, 5.129], [4.484, 3.628, 11.97], [8.626, 5.834, 8.825], [6.06, 0.411, 15.401], [2.412, 3.143, 14.97], [1.964, 2.466, 24.99], [3.399, 1.01, 19.23], [2.272, 7.18, 19.792], [5.352, 5.991, 21.42], [7.214, 8.864, 24.563], [1.962, 6.277, 23.468], [0.213, 8.865, 24.566], [0.214, 3.613, 24.566], [7.214, 7.39, 23.175], [9.133, 8.746, 21.075], [0.213, 10.115, 22.981], [0.174, 3.323, 19.225], [0.214, 2.142, 23.176], [5.464, 7.718, 24.99], [0.214, 4.865, 22.983], [4.187, 5.485, 17.449], [8.961, 10.158, 24.937], [3.391, 9.308, 16.484], [7.722, 10.637, 19.239], [0.6, 8.239, 19.489], [8.962, 2.466, 24.989], [8.413, 3.72, 20.698], [3.714, 8.863, 24.567], [7.212, 2.141, 23.175], [1.628, 1.821, 19.532], [5.463, 6.277, 23.468], [6.458, 5.043, 18.588], [1.717, 0.759, 21.25], [5.698, 3.533, 20.78], [2.552, 7.102, 17.602], [1.963, 7.717, 24.992], [2.199, 3.383, 20.739], [5.462, 1.028, 23.465], [8.963, 7.716, 24.991], [2.336, 8.733, 21.168], [3.655, 5.565, 19.368], [3.711, 4.863, 22.984], [0.439, 9.584, 20.999], [7.213, 10.114, 22.98], [9.305, 7.236, 19.332], [3.711, 10.113, 22.982], [9.88, 3.029, 16.737], [1.961, 10.158, 24.94], [1.962, 1.028, 23.466], [0.214, 7.391, 23.176], [8.963, 1.029, 23.464], [5.463, 2.468, 24.99], [5.462, 4.909, 24.942], [8.623, 0.929, 21.427], [9.218, 6.014, 21.157], [7.213, 3.613, 24.566], [3.713, 2.141, 23.177], [9.157, 5.914, 17.835], [3.713, 7.39, 23.179], [7.211, 4.864, 22.982], [1.96, 4.908, 24.943], [7.1, 5.373, 20.639], [8.963, 6.278, 23.467], [7.227, 9.424, 20.994], [7.379, 7.322, 19.959], [5.684, 0.813, 21.254], [0.142, 4.695, 17.628], [3.958, 4.453, 21.001], [8.963, 4.907, 24.939], [4.916, 7.377, 17.228], [3.908, 10.071, 20.719], [5.464, 10.159, 24.939], [0.261, 4.58, 20.854], [7.243, 2.129, 20.499], [3.713, 3.613, 24.567], [7.26, 1.722, 13.567], [2.244, 4.43, 15.698], [3.415, 5.416, 15.508], [-0.102, 1.588, 16.554], [2.331, 4.236, 17.313], [3.627, 8.73, 18.964], [9.171, 0.754, 17.242], [9.064, 10.363, 18.506], [1.969, 5.932, 21.405], [6.003, 10.113, 12.99], [5.039, 3.605, 17.284], [5.366, 8.814, 20.949], [0.692, 5.801, 19.306], [1.156, 1.385, 17.404], [3.645, 8.24, 17.467], [-0.204, 10.788, 19.384], [6.81, 0.411, 14.129], [6.565, 3.773, 17.659], [9.051, 8.921, 18.093], [7.322, 4.006, 16.396], [3.8, 1.32, 16.394], [0.824, 5.061, 15.614], [-0.09, 1.247, 15.119], [8.008, 9.85, 14.108], [8.829, 3.511, 14.387]]}, "run_times": ["melt and quench of 2 cells with the learned potential PET-MAD, 64 runs (169 atoms): 2,009 to 7,471 s each on 4 vCPUs (AMD EPYC, Intel Xeon).", "r²SCAN relaxation, 128 runs (169 atoms): 152 to 1,384 s each on 16 vCPUs (AMD EPYC, Intel Xeon).", "HSE06 single point, 4 runs (169 atoms): 619 to 763 s each on 16 vCPUs (AMD EPYC)."]}